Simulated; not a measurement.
{"formula": "BaAg2GeSe2S2", "space_group": "C2", "property": "electronic permittivity and Born charges", "method": {"name": "HSE06 perturbation theory, with the ions held, on the structure from r²SCAN+rVV10", "program": "dft", "known_error": "In our tests of HSE06 on 19 crystals without moments, the electronic permittivity was typically 2% from the measured one, and at worst 35% too low."}, "notes": ["The indices and the reflectance, at normal incidence, hold well below the gap and above the vibrations, and the polarisability is by Clausius and Mossotti's relation. A single permittivity is a mean over directions, and the single index and the reflectance follow from the mean electronic permittivity. The principal indices are listed lowest first, and the birefringence is their spread.", "Tensors have x along a and y in the plane of a and b, and a Born tensor is that of the atom at its site's listed position, with a row for each direction of the field.", "The structure's stability wasn't tested in HSE06.", "The remaining notes are on the crystal's structure and ground state.", "r²SCAN+rVV10 puts Cu's and Ag's filled d levels too high, so such a compound's gap is typically 0.6 to 1.1 eV too narrow, and can close."], "caution": "Some of these results are doubtful; see the notes after them.", "values": {"electronic_permittivity": 6.13, "refractive_index": 2.48, "principal_refractive_indices": [2.36, 2.499, 2.567], "birefringence": 0.207, "reflectance_below_the_gap": 0.18, "electronic_polarisability_Å3_per_formula_unit": 29.9, "electronic_permittivity_tensor": [[5.72, 0, -0.28], [0, 6.59, 0], [-0.28, 0, 6.09]], "born_charges_e": [{"site": "Ag", "mean": 1.09, "tensor": [[0.95, 0.1, -0.32], [-0.04, 1.3, -0.12], [-0.35, -0.2, 1.03]]}, {"site": "Ba", "mean": 2.81, "tensor": [[3.02, 0, 0], [0, 2.47, 0], [0.06, 0, 2.93]]}, {"site": "Ge", "mean": 2.77, "tensor": [[2.68, 0, 0.28], [0, 2.95, 0], [0.2, 0, 2.67]]}, {"site": "Se", "mean": -1.85, "tensor": [[-1.53, -0.27, 0.01], [-0.31, -1.91, 0.33], [0.1, 0.17, -2.11]]}, {"site": "S", "mean": -2.03, "tensor": [[-2.27, -0.3, 0.18], [-0.46, -2.1, 0.31], [0.13, 0.19, -1.73]]}]}, "structure": {"cell": {"a": 10.664, "b": 6.895, "c": 7.103, "beta": 130.57}, "sites": [["Ag", "4c", 0.1914, 0, 0.6772], ["Ba", "2a", 0, 0.9782, 0], ["Ge", "2b", 0, 0.5046, 0.5], ["Se", "4c", 0.1553, 0.3035, 0.8532], ["S", "4c", 0.1634, 0.6864, 0.4805]], "relaxed_in": "r²SCAN+rVV10", "starting_structure": "a calculated one from the Open Quantum Materials Database"}, "ground_state": {"method": "r²SCAN+rVV10", "program": "dft", "energy_above_hull_meV_per_atom": 4, "magnetic_order": "none"}, "notes_on_the_results": {"notes": ["Those differ slightly, which adds to the error of any difference between the runs, and can by itself fail a check.", "The field's k-mesh was a little too coarse. So HSE06's response is corrected by two thirds of the change that r²SCAN shows from that mesh to a converged one, since HSE06's electronic permittivity changed by about that share in our tests. Uncorrected, the mean electronic permittivity is 6.02.", "Where the gap without exact exchange is narrow or closed, as it is here, HSE06's electronic permittivity can be far off."]}, "run_times": {"this_property": ["HSE06 single point (8 atoms, 45 k-points): 15 s on 16 vCPUs (AMD EPYC).", "HSE06 DFPT permittivity and Born charges with their ground state (8 atoms, 45 k-points): 11 min on 16 vCPUs (AMD EPYC).", "r²SCAN DFPT permittivity and Born charges with their ground state (8 atoms, 45 k-points): 58 s on 16 vCPUs (AMD EPYC).", "r²SCAN DFPT permittivity and Born charges with their ground state (8 atoms, 192 k-points, further k-points of its own for the field's response): 54 s on 16 vCPUs (AMD EPYC).", "Together these used 3.5 vCPU-hours."]}}